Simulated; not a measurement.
{"formula": "BaCa(CO3)2", "space_group": "P321", "property": "band gap", "method": {"name": "HSE06, without phonons or spin–orbit coupling, but for the values that name the coupling", "program": "dft"}, "structure": {"cell": {"a": 8.69, "c": 6.125}, "sites": [["Ba", "3e", 0.3122, 0, 0], ["Ca", "3f", 0.6387, 0, 0.5], ["C", "2c", 0, 0, 0.2656], ["C", "2d", "1/3", "2/3", 0.1833], ["C", "2d", "1/3", "2/3", 0.6439], ["O", "6g", 0.0051, 0.8547, 0.2593], ["O", "6g", 0.1791, 0.6539, 0.1807], ["O", "6g", 0.1902, 0.5139, 0.6401]], "relaxed_in": "r²SCAN", "starting_structure": "a measured one from the Crystallography Open Database"}, "values": {"band_gap_eV": 6.1, "gap_type": "direct", "valence_top_at": "Γ", "conduction_bottom_at": "Γ", "least_direct_gap_eV": 6.1, "band_gap_with_spin_orbit_eV": 6.1}, "ground_state": {"method": "r²SCAN", "program": "dft", "energy_above_hull_meV_per_atom": 0, "band_gap_eV": 4.79, "magnetic_order": "none"}, "notes_on_the_results": {"notes": ["The valence bands are as high at A, to within 0.01 eV.", "Spin–orbit coupling doesn't change the gap in r²SCAN on this structure, and so is taken not to change HSE06's."], "on_the_method": {"known_error": "In our tests on 19 crystals other than halides to which it gave over 6 eV, HSE06 missed the measured gap, mostly an edge of absorption, by 0.65 eV on average, and was usually too narrow."}}, "run_times": {"this_property": ["HSE06 single point (30 atoms, 18 k-points): 16 s on 16 vCPUs (AMD EPYC).", "r²SCAN+SOC single point with band energies (30 atoms, 36 k-points, with a search for the band edges over many further k-points): 85 s on 16 vCPUs (AMD EPYC).", "Together these used 27 vCPU-minutes.", "Of these, the runs added for a study of the band edges with spin–orbit coupling (methods run: r²SCAN+SOC) used 23 vCPU-minutes.", "A calculation may also rest on runs that weren't added for it."]}}